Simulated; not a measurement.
{"material": "amorphous Ta₀.₆Mg₀.₄O₁.₉ on 4H-SiC", "family": "amorphous insulators on GaN and silicon carbide", "design": {"channel": "4H-SiC", "host": "Ta", "guest": "Mg", "share": 0.4, "nitrogen": 0}, "what": "one periodic stack of amorphous Ta₀.₆Mg₀.₄O₁.₉ and 4H-SiC(0001), with two interfaces", "formula": "Mg13Ta20C120H24O75Si120", "method": "Quenched from the melt with the learned potential PET-MAD, and partly relaxed in r²SCAN with the channel's inner planes held. The barriers use this stack's line-up, HSE06 edges for the channel, and dielectric-dependent PBE0 edges for the vibrating glass. The channel is two mirrored halves, whose backs are capped with hydrogen and face each other across a gap.", "check_against_measurements": {"summary": "Barriers for holes were compared with 18 photoemission values from three groups, mostly of simple oxides on GaN. A change of insulator within one group's values was 0.63 eV off, against 1.03 eV for predicting no change, but among the metal oxides alone it was hardly better than predicting no change. Barriers for electrons failed the same check (1.6 eV off, no better than no change), and oxynitrides, the interface's own dipole and the other properties are unchecked.", "properties": {"barrier for holes": {"bar": "missed, with an error in a change of 0.63 eV, where 0.5 was allowed and predicting no change gives 1.03", "least_change_taken_as_resolved": "0.65 eV"}}, "failed": {"barrier for electrons": "an error in a change of 1.63 eV, against a bar of 0.50 and 1.60 for predicting no change"}}, "known_limit": "Against 12 measured cases on GaN and SiC, ten of this method's conduction edges were within about 0.8 eV, as often high as low. MgO's was about 3 eV too low, and that of an oxide of Al and Ti 1.5 eV too high. So a change in the barrier for electrons between insulators was no better than predicting none.", "caveats": ["By our own rule, a cell is partly crystallised if its cations' strongest Bragg peak is over half a perfect crystal's. Glassy ones have 0.15 to 0.4 of it, and some lie between.", "The hybrid's gaps of these glasses can miss those of real films by about 2 eV either way. Silica's is 9.9 eV against a measured 8.9 (Afanas'ev and Stesmans, 2000), and MgO's barriers on GaN are 2.3 eV for holes and 0.1 for electrons, against a measured 1.2 and 2.8 (Supardan and colleagues, 2019)."], "quench_ps": 13.8, "partly_crystallised": false, "strongest_bragg_peak_of_the_cations": 0.448, "barriers_ev": {"electrons": 0.43, "holes": 2.708}, "r2scan_gap_at_one_k_point_ev": 1.745, "largest_force_left_ev_angstrom": 0.286, "structure_from_learned_potential": {"lattice_angstrom": [[9.228, 5.328, 0.0], [-9.228, 5.328, 0.0], [0.0, 0.0, 43.131]], "sites_fractional": [["Si", 0.9972, 0.5001, 0.6346], ["Si", 0.1578, 0.8347, 0.6375], ["Si", 0.9985, 0.0031, 0.6352], ["Si", 0.1675, 0.3415, 0.6351], ["Si", 0.3339, 0.6737, 0.6355], ["Si", 0.3367, 0.1727, 0.6361], ["Si", 0.4943, 0.5057, 0.6348], ["Si", 0.6638, 0.8373, 0.6353], ["Si", 0.4999, 0.002, 0.6351], ["Si", 0.6649, 0.3378, 0.6348], ["Si", 0.8334, 0.6748, 0.6361], ["Si", 0.8316, 0.173, 0.6352], ["C", 0.1648, 0.6706, 0.622], ["C", 0.3302, 0.001, 0.6226], ["C", 0.1677, 0.1717, 0.6223], ["C", 0.3311, 0.5065, 0.6198], ["C", 0.4989, 0.8368, 0.6201], ["C", 0.4995, 0.3395, 0.6208], ["C", 0.6652, 0.6704, 0.6213], ["C", 0.8318, 0.0044, 0.6216], ["C", 0.6639, 0.1702, 0.6204], ["C", 0.832, 0.5052, 0.6213], ["C", 0.9978, 0.8372, 0.6202], ["C", 0.9993, 0.3355, 0.6201], ["Si", 0.1665, 0.6676, 0.5776], ["Si", 0.3323, 0.9998, 0.5778], ["Si", 0.167, 0.1675, 0.5776], ["Si", 0.3329, 0.5013, 0.5766], ["Si", 0.4997, 0.8336, 0.5767], ["Si", 0.4999, 0.3343, 0.577], ["Si", 0.6666, 0.6673, 0.5773], ["Si", 0.8329, 0.0006, 0.5773], ["Si", 0.666, 0.167, 0.5769], ["Si", 0.833, 0.5011, 0.5772], ["Si", 0.9997, 0.8337, 0.577], ["Si", 0.0, 0.3336, 0.5768], ["C", 0.1667, 0.5, 0.5625], ["C", 0.3333, 0.8333, 0.5625], ["C", 0.1667, 1.0, 0.5625], ["C", 0.3333, 0.3333, 0.5625], ["C", 0.5, 0.6667, 0.5625], ["C", 0.5, 0.1667, 0.5625], ["C", 0.6667, 0.5, 0.5625], ["C", 0.8333, 0.8333, 0.5625], ["C", 0.6667, 1.0, 0.5625], ["C", 0.8333, 0.3333, 0.5625], ["C", 0.0, 0.6667, 0.5625], ["C", 0.0, 0.1667, 0.5625], ["Si", 0.1667, 0.5, 0.5186], ["Si", 0.3333, 0.8333, 0.5186], ["Si", 0.1667, 1.0, 0.5186], ["Si", 0.3333, 0.3333, 0.5186], ["Si", 0.5, 0.6667, 0.5186], ["Si", 0.5, 0.1667, 0.5186], ["Si", 0.6667, 0.5, 0.5186], ["Si", 0.8333, 0.8333, 0.5186], ["Si", 0.6667, 1.0, 0.5186], ["Si", 0.8333, 0.3333, 0.5186], ["Si", 0.0, 0.6667, 0.5186], ["Si", 0.0, 0.1667, 0.5186], ["C", 0.1667, 0.6667, 0.504], ["C", 0.3333, 0.0, 0.504], ["C", 0.1667, 0.1667, 0.504], ["C", 0.3333, 0.5, 0.504], ["C", 0.5, 0.8333, 0.504], ["C", 0.5, 0.3333, 0.504], ["C", 0.6667, 0.6667, 0.504], ["C", 0.8333, 0.0, 0.504], ["C", 0.6667, 0.1667, 0.504], ["C", 0.8333, 0.5, 0.504], ["C", 0.0, 0.8333, 0.504], ["C", 0.0, 0.3333, 0.504], ["Si", 0.1667, 0.6667, 0.4602], ["Si", 0.3333, 0.0, 0.4602], ["Si", 0.1667, 0.1667, 0.4602], ["Si", 0.3333, 0.5, 0.4602], ["Si", 0.5, 0.8333, 0.4602], ["Si", 0.5, 0.3333, 0.4602], ["Si", 0.6667, 0.6667, 0.4602], ["Si", 0.8333, 0.0, 0.4602], ["Si", 0.6667, 0.1667, 0.4602], ["Si", 0.8333, 0.5, 0.4602], ["Si", 0.0, 0.8333, 0.4602], ["Si", 0.0, 0.3333, 0.4602], ["C", 1.0, 0.5, 0.4458], ["C", 0.1667, 0.8333, 0.4458], ["C", 0.0, 0.0, 0.4458], ["C", 0.1667, 0.3333, 0.4458], ["C", 0.3333, 0.6667, 0.4458], ["C", 0.3333, 0.1667, 0.4458], ["C", 0.5, 0.5, 0.4458], ["C", 0.6667, 0.8333, 0.4458], ["C", 0.5, 1.0, 0.4458], ["C", 0.6667, 0.3333, 0.4458], ["C", 0.8333, 0.6667, 0.4458], ["C", 0.8333, 0.1667, 0.4458], ["Si", 1.0, 0.5, 0.4019], ["Si", 0.1667, 0.8333, 0.4019], ["Si", 0.0, 0.0, 0.4019], ["Si", 0.1667, 0.3333, 0.4019], ["Si", 0.3333, 0.6667, 0.4019], ["Si", 0.3333, 0.1667, 0.4019], ["Si", 0.5, 0.5, 0.4019], ["Si", 0.6667, 0.8333, 0.4019], ["Si", 0.5, 1.0, 0.4019], ["Si", 0.6667, 0.3333, 0.4019], ["Si", 0.8333, 0.6667, 0.4019], ["Si", 0.8333, 0.1667, 0.4019], ["C", 0.1667, 0.6667, 0.3872], ["C", 0.3333, 0.0, 0.3872], ["C", 0.1667, 0.1667, 0.3872], ["C", 0.3333, 0.5, 0.3872], ["C", 0.5, 0.8333, 0.3872], ["C", 0.5, 0.3333, 0.3872], ["C", 0.6667, 0.6667, 0.3872], ["C", 0.8333, 0.0, 0.3872], ["C", 0.6667, 0.1667, 0.3872], ["C", 0.8333, 0.5, 0.3872], ["C", 0.0, 0.8333, 0.3872], ["C", 0.0, 0.3333, 0.3872], ["H", 0.1667, 0.6667, 0.3624], ["H", 0.3333, 0.0, 0.3624], ["H", 0.1667, 0.1667, 0.3624], ["H", 0.3333, 0.5, 0.3624], ["H", 0.5, 0.8333, 0.3624], ["H", 0.5, 0.3333, 0.3624], ["H", 0.6667, 0.6667, 0.3624], ["H", 0.8333, 0.0, 0.3624], ["H", 0.6667, 0.1667, 0.3624], ["H", 0.8333, 0.5, 0.3624], ["H", 0.0, 0.8333, 0.3624], ["H", 0.0, 0.3333, 0.3624], ["Si", 0.0073, 0.5037, 0.9981], ["Si", 0.1728, 0.837, 0.9994], ["Si", 0.9989, 0.9998, 0.0011], ["Si", 0.166, 0.3287, 0.9987], ["Si", 0.3381, 0.6728, 0.9993], ["Si", 0.3297, 0.1655, 0.9995], ["Si", 0.5013, 0.5034, 0.9986], ["Si", 0.6664, 0.8325, 0.999], ["Si", 0.5073, 0.0072, 0.0014], ["Si", 0.6689, 0.3356, 0.9998], ["Si", 0.8383, 0.6709, 0.9988], ["Si", 0.8306, 0.166, 0.9998], ["C", 0.1706, 0.6693, 0.0144], ["C", 0.3371, 0.0037, 0.0145], ["C", 0.1659, 0.1663, 0.0152], ["C", 0.3327, 0.5005, 0.0129], ["C", 0.5035, 0.8367, 0.0148], ["C", 0.4998, 0.3347, 0.0127], ["C", 0.6687, 0.6672, 0.0139], ["C", 0.8317, 0.9996, 0.0142], ["C", 0.6703, 0.1723, 0.0159], ["C", 0.8372, 0.5023, 0.013], ["C", 0.0041, 0.8356, 0.0146], ["C", 0.0012, 0.3333, 0.0131], ["Si", 0.1673, 0.667, 0.058], ["Si", 0.3336, 0.0005, 0.0583], ["Si", 0.1665, 0.1667, 0.0586], ["Si", 0.3329, 0.5001, 0.0576], ["Si", 0.5005, 0.8336, 0.0584], ["Si", 0.4999, 0.3337, 0.0577], ["Si", 0.667, 0.6667, 0.0579], ["Si", 0.8326, 0.9997, 0.0582], ["Si", 0.6675, 0.1679, 0.0589], ["Si", 0.8343, 0.5005, 0.0576], ["Si", 0.0008, 0.8335, 0.0582], ["Si", 0.0003, 0.3335, 0.0577], ["C", 0.1667, 0.5, 0.0728], ["C", 0.3333, 0.8333, 0.0728], ["C", 0.1667, 1.0, 0.0728], ["C", 0.3333, 0.3333, 0.0728], ["C", 0.5, 0.6667, 0.0728], ["C", 0.5, 0.1667, 0.0728], ["C", 0.6667, 0.5, 0.0728], ["C", 0.8333, 0.8333, 0.0728], ["C", 0.6667, 1.0, 0.0728], ["C", 0.8333, 0.3333, 0.0728], ["C", 0.0, 0.6667, 0.0728], ["C", 0.0, 0.1667, 0.0728], ["Si", 0.1667, 0.5, 0.1168], ["Si", 0.3333, 0.8333, 0.1168], ["Si", 0.1667, 1.0, 0.1168], ["Si", 0.3333, 0.3333, 0.1168], ["Si", 0.5, 0.6667, 0.1168], ["Si", 0.5, 0.1667, 0.1168], ["Si", 0.6667, 0.5, 0.1168], ["Si", 0.8333, 0.8333, 0.1168], ["Si", 0.6667, 1.0, 0.1168], ["Si", 0.8333, 0.3333, 0.1168], ["Si", 0.0, 0.6667, 0.1168], ["Si", 0.0, 0.1667, 0.1168], ["C", 0.1667, 0.6667, 0.1314], ["C", 0.3333, 0.0, 0.1314], ["C", 0.1667, 0.1667, 0.1314], ["C", 0.3333, 0.5, 0.1314], ["C", 0.5, 0.8333, 0.1314], ["C", 0.5, 0.3333, 0.1314], ["C", 0.6667, 0.6667, 0.1314], ["C", 0.8333, 0.0, 0.1314], ["C", 0.6667, 0.1667, 0.1314], ["C", 0.8333, 0.5, 0.1314], ["C", 0.0, 0.8333, 0.1314], ["C", 0.0, 0.3333, 0.1314], ["Si", 0.1667, 0.6667, 0.1751], ["Si", 0.3333, 0.0, 0.1751], ["Si", 0.1667, 0.1667, 0.1751], ["Si", 0.3333, 0.5, 0.1751], ["Si", 0.5, 0.8333, 0.1751], ["Si", 0.5, 0.3333, 0.1751], ["Si", 0.6667, 0.6667, 0.1751], ["Si", 0.8333, 0.0, 0.1751], ["Si", 0.6667, 0.1667, 0.1751], ["Si", 0.8333, 0.5, 0.1751], ["Si", 0.0, 0.8333, 0.1751], ["Si", 0.0, 0.3333, 0.1751], ["C", 1.0, 0.5, 0.1896], ["C", 0.1667, 0.8333, 0.1896], ["C", 0.0, 0.0, 0.1896], ["C", 0.1667, 0.3333, 0.1896], ["C", 0.3333, 0.6667, 0.1896], ["C", 0.3333, 0.1667, 0.1896], ["C", 0.5, 0.5, 0.1896], ["C", 0.6667, 0.8333, 0.1896], ["C", 0.5, 1.0, 0.1896], ["C", 0.6667, 0.3333, 0.1896], ["C", 0.8333, 0.6667, 0.1896], ["C", 0.8333, 0.1667, 0.1896], ["Si", 1.0, 0.5, 0.2335], ["Si", 0.1667, 0.8333, 0.2335], ["Si", 0.0, 0.0, 0.2335], ["Si", 0.1667, 0.3333, 0.2335], ["Si", 0.3333, 0.6667, 0.2335], ["Si", 0.3333, 0.1667, 0.2335], ["Si", 0.5, 0.5, 0.2335], ["Si", 0.6667, 0.8333, 0.2335], ["Si", 0.5, 1.0, 0.2335], ["Si", 0.6667, 0.3333, 0.2335], ["Si", 0.8333, 0.6667, 0.2335], ["Si", 0.8333, 0.1667, 0.2335], ["C", 0.1667, 0.6667, 0.2481], ["C", 0.3333, 0.0, 0.2481], ["C", 0.1667, 0.1667, 0.2481], ["C", 0.3333, 0.5, 0.2481], ["C", 0.5, 0.8333, 0.2481], ["C", 0.5, 0.3333, 0.2481], ["C", 0.6667, 0.6667, 0.2481], ["C", 0.8333, 0.0, 0.2481], ["C", 0.6667, 0.1667, 0.2481], ["C", 0.8333, 0.5, 0.2481], ["C", 0.0, 0.8333, 0.2481], ["C", 0.0, 0.3333, 0.2481], ["H", 0.1667, 0.6667, 0.2729], ["H", 0.3333, 0.0, 0.2729], ["H", 0.1667, 0.1667, 0.2729], ["H", 0.3333, 0.5, 0.2729], ["H", 0.5, 0.8333, 0.2729], ["H", 0.5, 0.3333, 0.2729], ["H", 0.6667, 0.6667, 0.2729], ["H", 0.8333, 0.0, 0.2729], ["H", 0.6667, 0.1667, 0.2729], ["H", 0.8333, 0.5, 0.2729], ["H", 0.0, 0.8333, 0.2729], ["H", 0.0, 0.3333, 0.2729], ["Mg", 0.0777, 0.3962, 0.9314], ["O", 0.9951, 0.9908, 0.6729], ["O", 0.8975, 0.712, 0.7957], ["O", 0.1273, 0.8212, 0.6752], ["O", 0.6309, 0.1964, 0.829], ["Mg", 0.6483, 0.6223, 0.6998], ["O", 0.738, 0.0563, 0.8778], ["O", 0.1856, 0.8376, 0.9618], ["O", 0.9325, 0.2707, 0.7298], ["Ta", 0.3126, 0.4993, 0.704], ["O", 0.4984, 0.5188, 0.9605], ["O", 0.3269, 0.1248, 0.7358], ["O", 0.5551, 0.4264, 0.7212], ["O", 0.6557, 0.7253, 0.9055], ["Ta", 0.8249, 0.3504, 0.8084], ["O", 0.8903, 0.6032, 0.9029], ["O", 0.495, 0.6771, 0.7214], ["O", 0.5929, 0.6009, 0.7874], ["O", 0.4105, 0.6341, 0.8494], ["O", 0.5149, 0.8259, 0.7843], ["O", 0.4217, 0.0506, 0.7866], ["O", 0.6911, 0.9673, 0.7309], ["O", 0.6656, 0.3354, 0.6732], ["Ta", 0.8332, 0.3356, 0.7029], ["O", 0.5273, 0.4166, 0.8372], ["O", 0.8077, 0.1586, 0.962], ["O", 0.8733, 0.3139, 0.9158], ["O", 0.9866, 0.4881, 0.6723], ["Ta", 0.1969, 0.9564, 0.8808], ["Mg", 0.0184, 0.6815, 0.9393], ["Ta", 0.2815, 0.6571, 0.881], ["Ta", 0.6822, 0.1936, 0.9345], ["O", 0.5243, 0.0246, 0.9639], ["Mg", 0.3674, 0.8787, 0.9376], ["O", 0.172, 0.3169, 0.849], ["Ta", 0.4966, 0.2475, 0.7086], ["O", 0.05, 0.2057, 0.9066], ["O", 0.3828, 0.8872, 0.7285], ["Mg", 0.1284, 0.4375, 0.7633], ["O", 0.8338, 0.9348, 0.7823], ["Mg", 0.3514, 0.4338, 0.826], ["O", 0.5093, 0.9907, 0.6732], ["Mg", 0.6398, 0.7649, 0.7609], ["O", 0.8304, 0.4962, 0.8411], ["O", 0.1852, 0.3704, 0.6728], ["Mg", 0.5879, 0.0251, 0.7991], ["O", 0.344, 0.6853, 0.6743], ["Mg", 0.8328, 0.8224, 0.9346], ["O", 0.9134, 0.3188, 0.8469], ["Ta", 0.3565, 0.7172, 0.8114], ["Ta", 0.6887, 0.5616, 0.8169], ["O", 0.1922, 0.5538, 0.724], ["O", 0.3312, 0.2728, 0.7951], ["O", 0.3216, 0.5244, 0.9092], ["O", 0.4524, 0.7934, 0.904], ["Mg", 0.4448, 0.2038, 0.8205], ["Ta", 0.524, 0.865, 0.7037], ["O", 0.0275, 0.5159, 0.9605], ["Ta", 0.9385, 0.8878, 0.8147], ["O", 0.3611, 0.6948, 0.9611], ["O", 0.9838, 0.469, 0.7842], ["Mg", 0.635, 0.8223, 0.8666], ["Ta", 0.4935, 0.6558, 0.9322], ["O", 0.7841, 0.17, 0.7843], ["O", 0.3648, 0.1889, 0.6736], ["O", 0.8295, 0.195, 0.6723], ["O", 0.5085, 0.056, 0.9102], ["O", 0.2997, 0.1553, 0.9618], ["O", 0.2191, 0.807, 0.9003], ["Ta", 0.274, 0.921, 0.7607], ["O", 0.6482, 0.835, 0.6733], ["O", 0.3733, 0.0536, 0.8563], ["O", 0.0856, 0.5113, 0.8907], ["O", 0.6649, 0.3232, 0.9609], ["O", 0.5219, 0.9115, 0.8404], ["O", 0.8984, 0.5138, 0.723], ["O", 0.9407, 0.0479, 0.839], ["O", 0.0817, 0.8056, 0.7338], ["O", 0.6475, 0.2176, 0.7237], ["Ta", 0.8726, 0.4489, 0.8827], ["O", 0.2263, 0.7147, 0.8439], ["Ta", 0.1464, 0.129, 0.9335], ["O", 0.8547, 0.6853, 0.9614], ["O", 0.8333, 0.6933, 0.6744], ["Ta", 0.9936, 0.2071, 0.864], ["O", 0.2852, 0.5339, 0.795], ["O", 0.7601, 0.7585, 0.8378], ["O", 0.1564, 0.304, 0.9604], ["O", 0.6618, 0.8184, 0.9609], ["Mg", 0.1036, 0.6559, 0.7022], ["Ta", 0.8741, 0.0948, 0.7536], ["O", 0.2694, 0.3546, 0.7342], ["O", 0.0099, 0.04, 0.7317], ["O", 0.0591, 0.2238, 0.7764], ["Ta", 0.208, 0.1835, 0.763], ["O", 0.078, 0.9019, 0.8457], ["O", 0.1329, 0.9895, 0.7821], ["O", 0.7187, 0.428, 0.7879], ["O", 0.2265, 0.7567, 0.7835], ["O", 0.7968, 0.7632, 0.7283], ["O", 0.478, 0.5149, 0.6724], ["Mg", 0.9227, 0.6026, 0.7629], ["O", 0.2729, 0.144, 0.9003], ["Ta", 0.9699, 0.862, 0.7067], ["Ta", 0.5777, 0.0806, 0.8676], ["O", 0.6731, 0.2868, 0.8881], ["O", 0.9914, 0.0004, 0.9627], ["O", 0.0371, 0.9332, 0.9109]]}, "structure_after_r2scan": {"lattice_angstrom": [[9.228, 5.328, 0.0], [-9.228, 5.328, 0.0], [0.0, 0.0, 43.131]], "sites_fractional": [["Si", 0.9963, 0.4955, 0.6349], ["Si", 0.1575, 0.8299, 0.6372], ["Si", 0.9979, 0.9977, 0.6357], ["Si", 0.1668, 0.3363, 0.6348], ["Si", 0.3334, 0.6687, 0.6356], ["Si", 0.3363, 0.1677, 0.6361], ["Si", 0.494, 0.5007, 0.6347], ["Si", 0.6642, 0.8334, 0.6351], ["Si", 0.4994, 0.9973, 0.6356], ["Si", 0.6654, 0.3333, 0.6352], ["Si", 0.8327, 0.669, 0.6356], ["Si", 0.8324, 0.1687, 0.6354], ["C", 0.1644, 0.666, 0.6222], ["C", 0.3302, 0.997, 0.6226], ["C", 0.167, 0.1669, 0.6225], ["C", 0.331, 0.5022, 0.6199], ["C", 0.4985, 0.8328, 0.6202], ["C", 0.4997, 0.3353, 0.6211], ["C", 0.6647, 0.6663, 0.6213], ["C", 0.8322, 0.0007, 0.6217], ["C", 0.6639, 0.166, 0.6209], ["C", 0.8317, 0.5006, 0.6213], ["C", 0.9973, 0.833, 0.6202], ["C", 0.9993, 0.3321, 0.6202], ["Si", 0.1664, 0.6666, 0.5776], ["Si", 0.3324, 0.999, 0.5778], ["Si", 0.1667, 0.1665, 0.5776], ["Si", 0.3329, 0.5007, 0.5767], ["Si", 0.4995, 0.833, 0.5768], ["Si", 0.5001, 0.3337, 0.5771], ["Si", 0.6664, 0.6666, 0.5772], ["Si", 0.8331, 0.0001, 0.5774], ["Si", 0.6659, 0.1663, 0.5771], ["Si", 0.8329, 0.5002, 0.5772], ["Si", 0.9995, 0.8331, 0.577], ["Si", 1.0, 0.333, 0.5768], ["C", 0.1667, 0.5, 0.5625], ["C", 0.3333, 0.8333, 0.5625], ["C", 0.1667, 1.0, 0.5625], ["C", 0.3333, 0.3333, 0.5625], ["C", 0.5, 0.6667, 0.5625], ["C", 0.5, 0.1667, 0.5625], ["C", 0.6667, 0.5, 0.5625], ["C", 0.8333, 0.8333, 0.5625], ["C", 0.6667, 1.0, 0.5625], ["C", 0.8333, 0.3333, 0.5625], ["C", 0.0, 0.6667, 0.5625], ["C", 0.0, 0.1667, 0.5625], ["Si", 0.1667, 0.5, 0.5186], ["Si", 0.3333, 0.8333, 0.5186], ["Si", 0.1667, 1.0, 0.5186], ["Si", 0.3333, 0.3333, 0.5186], ["Si", 0.5, 0.6667, 0.5186], ["Si", 0.5, 0.1667, 0.5186], ["Si", 0.6667, 0.5, 0.5186], ["Si", 0.8333, 0.8333, 0.5186], ["Si", 0.6667, 1.0, 0.5186], ["Si", 0.8333, 0.3333, 0.5186], ["Si", 0.0, 0.6667, 0.5186], ["Si", 0.0, 0.1667, 0.5186], ["C", 0.1667, 0.6667, 0.504], ["C", 0.3333, 0.0, 0.504], ["C", 0.1667, 0.1667, 0.504], ["C", 0.3333, 0.5, 0.504], ["C", 0.5, 0.8333, 0.504], ["C", 0.5, 0.3333, 0.504], ["C", 0.6667, 0.6667, 0.504], ["C", 0.8333, 0.0, 0.504], ["C", 0.6667, 0.1667, 0.504], ["C", 0.8333, 0.5, 0.504], ["C", 0.0, 0.8333, 0.504], ["C", 0.0, 0.3333, 0.504], ["Si", 0.1667, 0.6667, 0.4602], ["Si", 0.3333, 0.0, 0.4602], ["Si", 0.1667, 0.1667, 0.4602], ["Si", 0.3333, 0.5, 0.4602], ["Si", 0.5, 0.8333, 0.4602], ["Si", 0.5, 0.3333, 0.4602], ["Si", 0.6667, 0.6667, 0.4602], ["Si", 0.8333, 0.0, 0.4602], ["Si", 0.6667, 0.1667, 0.4602], ["Si", 0.8333, 0.5, 0.4602], ["Si", 0.0, 0.8333, 0.4602], ["Si", 0.0, 0.3333, 0.4602], ["C", 1.0, 0.5, 0.4458], ["C", 0.1667, 0.8333, 0.4458], ["C", 0.0, 0.0, 0.4458], ["C", 0.1667, 0.3333, 0.4458], ["C", 0.3333, 0.6667, 0.4458], ["C", 0.3333, 0.1667, 0.4458], ["C", 0.5, 0.5, 0.4458], ["C", 0.6667, 0.8333, 0.4458], ["C", 0.5, 1.0, 0.4458], ["C", 0.6667, 0.3333, 0.4458], ["C", 0.8333, 0.6667, 0.4458], ["C", 0.8333, 0.1667, 0.4458], ["Si", 1.0, 0.5, 0.4019], ["Si", 0.1667, 0.8333, 0.4019], ["Si", 0.0, 0.0, 0.4019], ["Si", 0.1667, 0.3333, 0.4019], ["Si", 0.3333, 0.6667, 0.4019], ["Si", 0.3333, 0.1667, 0.4019], ["Si", 0.5, 0.5, 0.4019], ["Si", 0.6667, 0.8333, 0.4019], ["Si", 0.5, 1.0, 0.4019], ["Si", 0.6667, 0.3333, 0.4019], ["Si", 0.8333, 0.6667, 0.4019], ["Si", 0.8333, 0.1667, 0.4019], ["C", 0.1667, 0.6667, 0.3872], ["C", 0.3333, 0.0, 0.3872], ["C", 0.1667, 0.1667, 0.3872], ["C", 0.3333, 0.5, 0.3872], ["C", 0.5, 0.8333, 0.3872], ["C", 0.5, 0.3333, 0.3872], ["C", 0.6667, 0.6667, 0.3872], ["C", 0.8333, 0.0, 0.3872], ["C", 0.6667, 0.1667, 0.3872], ["C", 0.8333, 0.5, 0.3872], ["C", 0.0, 0.8333, 0.3872], ["C", 0.0, 0.3333, 0.3872], ["H", 0.1667, 0.6667, 0.3624], ["H", 0.3333, 0.0, 0.3624], ["H", 0.1667, 0.1667, 0.3624], ["H", 0.3333, 0.5, 0.3624], ["H", 0.5, 0.8333, 0.3624], ["H", 0.5, 0.3333, 0.3624], ["H", 0.6667, 0.6667, 0.3624], ["H", 0.8333, 0.0, 0.3624], ["H", 0.6667, 0.1667, 0.3624], ["H", 0.8333, 0.5, 0.3624], ["H", 0.0, 0.8333, 0.3624], ["H", 0.0, 0.3333, 0.3624], ["Si", 0.0071, 0.5015, 0.9982], ["Si", 0.171, 0.8341, 0.9997], ["Si", 0.9988, 0.9979, 0.0016], ["Si", 0.166, 0.3269, 0.9991], ["Si", 0.3371, 0.67, 1.0], ["Si", 0.3295, 0.1632, 0.9998], ["Si", 0.5008, 0.5014, 0.9989], ["Si", 0.6653, 0.8304, 0.9997], ["Si", 0.5067, 0.0032, 0.0017], ["Si", 0.6683, 0.3315, 0.9995], ["Si", 0.8371, 0.668, 0.999], ["Si", 0.8304, 0.1632, 0.0001], ["C", 0.1697, 0.6672, 0.0146], ["C", 0.3366, 0.0012, 0.0144], ["C", 0.166, 0.1644, 0.0154], ["C", 0.3324, 0.4984, 0.0132], ["C", 0.5024, 0.8339, 0.0152], ["C", 0.5, 0.3328, 0.0123], ["C", 0.6682, 0.665, 0.0141], ["C", 0.8317, 0.9977, 0.0144], ["C", 0.6696, 0.1694, 0.0158], ["C", 0.8361, 0.4994, 0.0127], ["C", 0.0029, 0.8334, 0.0147], ["C", 0.0008, 0.3312, 0.0131], ["Si", 0.1672, 0.6667, 0.0581], ["Si", 0.3335, 0.0, 0.0582], ["Si", 0.1664, 0.1662, 0.0587], ["Si", 0.3328, 0.4996, 0.0577], ["Si", 0.5004, 0.8333, 0.0585], ["Si", 0.5001, 0.3333, 0.0576], ["Si", 0.6669, 0.6663, 0.0579], ["Si", 0.8325, 0.9993, 0.0583], ["Si", 0.6674, 0.1676, 0.0588], ["Si", 0.8339, 0.4998, 0.0575], ["Si", 0.0006, 0.8331, 0.0583], ["Si", 0.0001, 0.3331, 0.0576], ["C", 0.1667, 0.5, 0.0728], ["C", 0.3333, 0.8333, 0.0728], ["C", 0.1667, 1.0, 0.0728], ["C", 0.3333, 0.3333, 0.0728], ["C", 0.5, 0.6667, 0.0728], ["C", 0.5, 0.1667, 0.0728], ["C", 0.6667, 0.5, 0.0728], ["C", 0.8333, 0.8333, 0.0728], ["C", 0.6667, 1.0, 0.0728], ["C", 0.8333, 0.3333, 0.0728], ["C", 0.0, 0.6667, 0.0728], ["C", 0.0, 0.1667, 0.0728], ["Si", 0.1667, 0.5, 0.1168], ["Si", 0.3333, 0.8333, 0.1168], ["Si", 0.1667, 1.0, 0.1168], ["Si", 0.3333, 0.3333, 0.1168], ["Si", 0.5, 0.6667, 0.1168], ["Si", 0.5, 0.1667, 0.1168], ["Si", 0.6667, 0.5, 0.1168], ["Si", 0.8333, 0.8333, 0.1168], ["Si", 0.6667, 1.0, 0.1168], ["Si", 0.8333, 0.3333, 0.1168], ["Si", 0.0, 0.6667, 0.1168], ["Si", 0.0, 0.1667, 0.1168], ["C", 0.1667, 0.6667, 0.1314], ["C", 0.3333, 0.0, 0.1314], ["C", 0.1667, 0.1667, 0.1314], ["C", 0.3333, 0.5, 0.1314], ["C", 0.5, 0.8333, 0.1314], ["C", 0.5, 0.3333, 0.1314], ["C", 0.6667, 0.6667, 0.1314], ["C", 0.8333, 0.0, 0.1314], ["C", 0.6667, 0.1667, 0.1314], ["C", 0.8333, 0.5, 0.1314], ["C", 0.0, 0.8333, 0.1314], ["C", 0.0, 0.3333, 0.1314], ["Si", 0.1667, 0.6667, 0.1751], ["Si", 0.3333, 0.0, 0.1751], ["Si", 0.1667, 0.1667, 0.1751], ["Si", 0.3333, 0.5, 0.1751], ["Si", 0.5, 0.8333, 0.1751], ["Si", 0.5, 0.3333, 0.1751], ["Si", 0.6667, 0.6667, 0.1751], ["Si", 0.8333, 0.0, 0.1751], ["Si", 0.6667, 0.1667, 0.1751], ["Si", 0.8333, 0.5, 0.1751], ["Si", 0.0, 0.8333, 0.1751], ["Si", 0.0, 0.3333, 0.1751], ["C", 1.0, 0.5, 0.1896], ["C", 0.1667, 0.8333, 0.1896], ["C", 0.0, 0.0, 0.1896], ["C", 0.1667, 0.3333, 0.1896], ["C", 0.3333, 0.6667, 0.1896], ["C", 0.3333, 0.1667, 0.1896], ["C", 0.5, 0.5, 0.1896], ["C", 0.6667, 0.8333, 0.1896], ["C", 0.5, 1.0, 0.1896], ["C", 0.6667, 0.3333, 0.1896], ["C", 0.8333, 0.6667, 0.1896], ["C", 0.8333, 0.1667, 0.1896], ["Si", 1.0, 0.5, 0.2335], ["Si", 0.1667, 0.8333, 0.2335], ["Si", 0.0, 0.0, 0.2335], ["Si", 0.1667, 0.3333, 0.2335], ["Si", 0.3333, 0.6667, 0.2335], ["Si", 0.3333, 0.1667, 0.2335], ["Si", 0.5, 0.5, 0.2335], ["Si", 0.6667, 0.8333, 0.2335], ["Si", 0.5, 1.0, 0.2335], ["Si", 0.6667, 0.3333, 0.2335], ["Si", 0.8333, 0.6667, 0.2335], ["Si", 0.8333, 0.1667, 0.2335], ["C", 0.1667, 0.6667, 0.2481], ["C", 0.3333, 0.0, 0.2481], ["C", 0.1667, 0.1667, 0.2481], ["C", 0.3333, 0.5, 0.2481], ["C", 0.5, 0.8333, 0.2481], ["C", 0.5, 0.3333, 0.2481], ["C", 0.6667, 0.6667, 0.2481], ["C", 0.8333, 0.0, 0.2481], ["C", 0.6667, 0.1667, 0.2481], ["C", 0.8333, 0.5, 0.2481], ["C", 0.0, 0.8333, 0.2481], ["C", 0.0, 0.3333, 0.2481], ["H", 0.1667, 0.6667, 0.2729], ["H", 0.3333, 0.0, 0.2729], ["H", 0.1667, 0.1667, 0.2729], ["H", 0.3333, 0.5, 0.2729], ["H", 0.5, 0.8333, 0.2729], ["H", 0.5, 0.3333, 0.2729], ["H", 0.6667, 0.6667, 0.2729], ["H", 0.8333, 0.0, 0.2729], ["H", 0.6667, 0.1667, 0.2729], ["H", 0.8333, 0.5, 0.2729], ["H", 0.0, 0.8333, 0.2729], ["H", 0.0, 0.3333, 0.2729], ["Mg", 0.0806, 0.395, 0.9316], ["O", 0.9925, 0.9798, 0.6734], ["O", 0.8909, 0.6847, 0.7961], ["O", 0.1263, 0.8119, 0.6748], ["O", 0.6235, 0.1685, 0.8309], ["Mg", 0.6471, 0.601, 0.7004], ["O", 0.731, 0.0571, 0.8895], ["O", 0.1804, 0.8329, 0.962], ["O", 0.9242, 0.2468, 0.7312], ["Ta", 0.3107, 0.4791, 0.7044], ["O", 0.4969, 0.5175, 0.9607], ["O", 0.3294, 0.103, 0.7359], ["O", 0.5451, 0.4063, 0.7217], ["O", 0.656, 0.7271, 0.9063], ["Ta", 0.8132, 0.3201, 0.809], ["O", 0.8868, 0.592, 0.9022], ["O", 0.4911, 0.6591, 0.7214], ["O", 0.5855, 0.5741, 0.786], ["O", 0.371, 0.5881, 0.847], ["O", 0.4977, 0.7881, 0.7876], ["O", 0.4174, 0.0135, 0.7886], ["O", 0.6805, 0.9422, 0.7326], ["O", 0.6683, 0.3303, 0.674], ["Ta", 0.8341, 0.3252, 0.7035], ["O", 0.5098, 0.3872, 0.837], ["O", 0.8081, 0.151, 0.9622], ["O", 0.876, 0.3179, 0.9176], ["O", 0.9851, 0.4813, 0.6728], ["Ta", 0.1888, 0.9474, 0.8807], ["Mg", 0.0129, 0.6748, 0.9392], ["Ta", 0.2817, 0.6488, 0.8796], ["Ta", 0.6812, 0.1804, 0.9343], ["O", 0.5249, 0.0138, 0.9641], ["Mg", 0.3594, 0.8726, 0.9381], ["O", 0.1428, 0.2483, 0.8469], ["Ta", 0.4952, 0.2305, 0.7082], ["O", 0.0476, 0.202, 0.9077], ["O", 0.3786, 0.8649, 0.7285], ["Mg", 0.1049, 0.3962, 0.7602], ["O", 0.8241, 0.9088, 0.7843], ["Mg", 0.3241, 0.3894, 0.8261], ["O", 0.5062, 0.9826, 0.6739], ["Mg", 0.6291, 0.74, 0.7605], ["O", 0.8228, 0.4709, 0.8404], ["O", 0.1825, 0.3591, 0.6727], ["Mg", 0.5824, 0.9887, 0.8036], ["O", 0.3428, 0.677, 0.6748], ["Mg", 0.8303, 0.8223, 0.9361], ["O", 0.9063, 0.292, 0.8478], ["Ta", 0.3246, 0.6698, 0.8085], ["Ta", 0.6706, 0.5221, 0.8153], ["O", 0.1897, 0.5336, 0.7238], ["O", 0.3218, 0.241, 0.7947], ["O", 0.3212, 0.5194, 0.9094], ["O", 0.4399, 0.7858, 0.9049], ["Mg", 0.4413, 0.177, 0.8196], ["Ta", 0.5183, 0.847, 0.7028], ["O", 0.0294, 0.5145, 0.9607], ["Ta", 0.9138, 0.8487, 0.8165], ["O", 0.3591, 0.6899, 0.9617], ["O", 0.9741, 0.4379, 0.7854], ["Mg", 0.679, 0.8439, 0.8682], ["Ta", 0.4917, 0.6546, 0.9327], ["O", 0.7749, 0.1379, 0.7861], ["O", 0.3633, 0.1795, 0.6738], ["O", 0.8328, 0.187, 0.6728], ["O", 0.4921, 0.052, 0.912], ["O", 0.2993, 0.1514, 0.962], ["O", 0.2062, 0.7973, 0.9001], ["Ta", 0.2724, 0.9039, 0.7606], ["O", 0.649, 0.829, 0.6731], ["O", 0.3682, 0.0353, 0.857], ["O", 0.0862, 0.5049, 0.8885], ["O", 0.6643, 0.3118, 0.9606], ["O", 0.545, 0.8999, 0.8463], ["O", 0.9067, 0.4968, 0.7261], ["O", 0.8767, 0.9868, 0.8475], ["O", 0.0795, 0.7875, 0.7324], ["O", 0.6481, 0.2041, 0.7237], ["Ta", 0.8707, 0.4369, 0.8828], ["O", 0.2316, 0.7153, 0.8421], ["Ta", 0.1472, 0.126, 0.9341], ["O", 0.8525, 0.6821, 0.9616], ["O", 0.8308, 0.6797, 0.6742], ["Ta", 0.9717, 0.1714, 0.8661], ["O", 0.257, 0.4871, 0.793], ["O", 0.7463, 0.7146, 0.8389], ["O", 0.1579, 0.3016, 0.9607], ["O", 0.6589, 0.816, 0.9615], ["Mg", 0.1124, 0.6473, 0.7013], ["Ta", 0.8638, 0.068, 0.7543], ["O", 0.2603, 0.3293, 0.7337], ["O", 0.003, 0.0178, 0.7325], ["O", 0.0503, 0.1926, 0.7771], ["Ta", 0.1995, 0.1566, 0.7621], ["O", 0.0717, 0.9002, 0.8447], ["O", 0.1356, 0.9644, 0.7799], ["O", 0.6909, 0.3792, 0.7895], ["O", 0.2003, 0.72, 0.7801], ["O", 0.7927, 0.7471, 0.728], ["O", 0.4776, 0.5054, 0.6725], ["Mg", 0.9741, 0.6094, 0.7652], ["O", 0.2688, 0.1344, 0.9005], ["Ta", 0.9654, 0.8437, 0.7059], ["Ta", 0.568, 0.0636, 0.8707], ["O", 0.6707, 0.274, 0.8889], ["O", 0.9919, 0.9979, 0.963], ["O", 0.0317, 0.9285, 0.9109]]}, "definitions": "The barrier for holes is the channel's valence edge less the insulator's, and that for electrons is the insulator's conduction edge less the channel's. By our own rule, the glass's valence edge passes over one filled level for every 20 anions, which in oxides usually puts it 0.2 to 0.7 eV under the highest, and with nitrogen can put it further. Its conduction edge passes over up to as many empty levels that are spread over fewer than ten atoms.", "run_times": ["r²SCAN and HSE06 on the channel's crystal (8 atoms): 8 s on 16 vCPUs (Intel Xeon).", "melt, quench and vibrations of the glass with PET-MAD, 6 runs (107 atoms): 2,184 to 2,443 s each on 4 vCPUs (AMD EPYC).", "r²SCAN relaxation of the glass in the DFT code, 6 runs (107 atoms): 145 to 549 s each on 16 vCPUs (AMD EPYC, Intel Xeon).", "levels of the glass in the DFT code, once with HSE06 and twice with dielectric-dependent PBE0, 6 runs (107 atoms): 219 to 254 s each on 16 vCPUs (AMD EPYC).", "melt and quench of the insulator on the channel with PET-MAD, 10 runs (276 atoms): 1,076 to 2,020 s each on 16 vCPUs (AMD EPYC).", "r²SCAN relaxation of the stack in the DFT code, 10 runs (372 atoms): 236 to 366 s each on 16 vCPUs (AMD EPYC, Intel Xeon)."]}